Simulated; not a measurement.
{"formula": "ZnNiMnO4", "space_group": "P4_122", "property": "magnetic ground state among collinear orders", "method": {"name": "r²SCAN+U (U = 2.4 eV on Ni and 1.7 eV on Mn)", "program": "dft", "known_error": "On oxides and halides with a U in our tests, it told rightly whether a magnet has a net moment or is an antiferromagnet in 158 of 184, missed measured ordered moments by 0.3 μB on average, and gave an order to 10 of 11 that really have none. Its competing phases and elements may have used any of our builds. Put on one zero, their energies agreed within 0.13 meV per atom in nine of ten, but about one magnetic run in fifty ended in another state."}, "notes": ["The moments are spins alone, and a site's is that within a sphere whose radius is about 0.4 of its atom's shortest bond.", "A label such as O1 counts that element's sites, in the structure's order.", "In our tests on oxides, the gap in r²SCAN with a U missed measured ones by 0.5 eV on average, and was about as often too wide as too narrow."], "caution": "Some of these results are doubtful; see the notes after them.", "structure": {"cell": {"a": 5.874, "c": 8.223}, "sites": [["Zn", "4c", 0.2476, 0.2476, 0.375], ["Ni", "4a", 0, 0.252, 0], ["Mn", "4b", 0.5, 0.25, 0], ["O", "8d", 0.0319, 0.2674, 0.7514], ["O", "8d", 0.2658, 0.4833, 0.9819]], "relaxed_in": "r²SCAN+U (U = 2.4 eV on Ni and 1.7 eV on Mn)", "starting_structure": "a guess, made by putting other elements into another crystal's structure, and relaxing or resizing it with learned potentials"}, "values": {"magnetic_order": "ferrimagnetic", "kind_of_order_is_decided_in_this_method": true, "net_moment_μB_per_formula_unit": 1.0, "magnetisation_T": 0.16, "site_moments_μB": {"Ni": -1.67, "Mn": 2.62, "O1": -0.09, "O2": -0.07}, "list_of_orders": [{"order": "the ground state's order (spins opposed in all of the Mn–Ni pairs at 2.92 Å and none of the Mn–Mn pairs at 2.92 Å)", "energy_meV_per_magnetic_atom": -16.5}, {"order": "spins opposed in all of the Mn–Ni pairs at 2.92 Å and half of the Mn–Mn pairs at 2.92 Å", "energy_meV_per_magnetic_atom": -11.8}, {"order": "spins opposed in half of the Mn–Ni pairs at 2.92 Å and half of the Mn–Mn pairs at 2.92 Å", "energy_meV_per_magnetic_atom": -11.6}, {"order": "parallel spins", "energy_meV_per_magnetic_atom": 0}]}, "measured": ["Measured on ZnNiMnO4 (spinel, Fd-3m): saturation moment per atom 0.124 μB (4.2 K).", "Measured on ZnNiMnO4 (spinel, Fd-3m): saturation moment per atom 0.124 μB."], "ground_state": {"method": "r²SCAN+U", "program": "dft", "energy_above_hull_meV_per_atom": 0}, "notes_on_the_results": {"notes": ["By their coarse meshes of k-points, the list's energies can be several meV off.", "Spins are opposed in all of the Mn–Ni pairs at 2.92 Å and in none of the Mn–Mn pairs at 2.92 Å.", "This is the lowest state found from 38 collinear starts. The list's distances and energies, per Ni or Mn atom, are from rougher runs with fewer k-points, on the structure relaxed from parallel spins. With the two compared states relaxed and with the full k-points, this state lies 17.1 meV per Ni or Mn atom below parallel spins. The list leaves out further states, from −10.9 up."]}}